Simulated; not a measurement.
{"formula": "Sr2TiO4", "space_group": "I4/mmm", "property": "point defect", "of": {"defect": "O vacancy", "site": ["O", "4e", 0, 0, 0.1579]}, "method": {"name": "HSE06 supercell at one k-point, with the atoms held where r²SCAN left them after a search in PBEsol, and corrected for its size", "program": "VASP 6.6.1, with our DFT code for the band gap and the permittivities, and pydefect 0.10.1 for the correction", "known_error": "Seven anion vacancies' levels were 0.5 eV from measured ones on average."}, "notes": ["Charges from +2 to 0 were calculated, in a supercell of 63 atoms whose images lie 10.4 Å apart. There, at one mean-value k-point, away from Γ, VASP relaxed five defect structures with PBEsol, and then, with r²SCAN, the best at each charge that the defect held. A relaxation stops, often at its first step in the second functional, once it is predicted to gain under 4 meV more in the first or 8 meV in the second, and that gain is counted. One that runs out of steps may have up to 50 meV left. The size correction (after Kumagai and Oba) uses a static permittivity of 19 to 80 by axis. Of two sites it is on the one that is lowest at a charge of +2, by 0.06 eV in PBEsol. Its other charges were started only there, and on another site its levels may differ.", "A shallow level's depth isn't the hybrid's own, since the model takes its mass and permittivity from the study in r²SCAN. In such a compound of Ti, HSE06's gap may be too wide as well as too narrow, and the levels' depths err with it.", "The remaining notes are on the crystal's structure and ground state.", "The gap in r²SCAN is typically 20 to 30% too narrow, by our tests."], "caution": "Some of these results are doubtful; see the notes after them.", "structure": {"cell": {"a": 3.889, "c": 12.584}, "sites": [["Sr", "4e", 0, 0, 0.3547], ["Ti", "2a", 0, 0, 0], ["O", "4c", 0, 0.5, 0], ["O", "4e", 0, 0, 0.1579]], "relaxed_in": "r²SCAN", "starting_structure": "a measured one from the Crystallography Open Database"}, "values": {"host_band_gap_eV": 3.52, "stable_charges": [2, 1, 0], "further_charges_may_be_stable": true, "transition_levels": [{"charges": "+2/+1", "above_valence_band_eV": 3.5, "below_conduction_band_eV": 0.01, "kind": "shallow donor"}, {"charges": "+1/0", "above_valence_band_eV": 3.52, "below_conduction_band_eV": 0.0, "kind": "shallow donor"}]}, "ground_state": {"method": "r²SCAN", "program": "our DFT code", "energy_above_hull_meV_per_atom": 0, "magnetic_order": "none"}, "notes_on_the_results": {"notes": ["VASP then ran HSE06 on three of the defect's structures and on the perfect cell, with the atoms held. Those are the states that were stable in r²SCAN or might become so, and the hybrid hasn't tested any other charge. The valence-band top is the perfect cell's highest level, moved by r²SCAN's step from its k-point to the true top, and the gap of 3.5 eV is HSE06's by our DFT code.", "As the Fermi level rises through the gap, the defect's charge goes from +2 to +1, then 0. (+2/+1) is shallow: no deeper state of its electron was found, and a hydrogen-like model with a calculated band mass of 0.66 free-electron masses binds it by roughly 0.015 eV. (+1/0) is shallow: no deeper state of its electron was found, and a hydrogen-like model with a calculated band mass of 0.66 free-electron masses binds it by under 0.01 eV. No negative state was found to be stable in the gap.", "Counting from the valence-band top, the study from r²SCAN's energies, in the same gap, has (+2/+1) shallow, about 0.015 eV from the conduction-band bottom by a hydrogen-like model; (+1/0) shallow, under 0.01 eV from the conduction-band bottom by a hydrogen-like model.", "At a charge of +2, its nearest Ti (at first 1.99 Å away) moves about 0.2 Å outwards.", "In HSE06 some of the charge is in a band at a charge of +1, so that state is left out.", "No run was made at a negative charge, since the search stops where PBEsol shows no level of the defect's own for more electrons, so such a state isn't ruled out.", "These further numbers aren't settled. A state at a charge of +1 isn't counted, since some of the charge is in a band. If it is counted, then by HSE06's own states, at +2, +1 and 0, (+2/+1) lies 0.04 eV inside the conduction band. The energy of so spread an electron depends on the cell. At its one k-point, the perfect crystal's lowest empty level lies 0.42 eV above the conduction-band bottom, and the electron gains up to 0.15 eV by exchange with itself.", "The remaining notes are on the crystal's structure and ground state.", "Learned potentials relaxed some other structures of this formula and put them higher, and DFT didn't calculate them, so one may still be lower."]}, "run_times": {"this_property": ["Our DFT code, r²SCAN single point (7 atoms, 100 k-points): 4 s on 4 vCPUs (Intel Xeon 6975P-C).", "Our DFT code, HSE06 single point with band energies (7 atoms, 147 k-points, bands at 4 k-points): 29 s on 16 vCPUs (AMD EPYC).", "Our DFT code, r²SCAN single point with band energies (7 atoms, 243 k-points, bands at 4 k-points): 5 s on 4 vCPUs (AMD EPYC).", "Our DFT code, r²SCAN DFPT Γ-point phonons, permittivity and Born charges with their ground state (7 atoms, 147 k-points, further k-points of its own for the field's response): 22 s on 4 vCPUs (Intel Xeon 6975P-C).", "pydefect, finite-size charge corrections, 8 runs: 2 to 4 s each on 4 vCPUs (AMD EPYC), summing to 20 s.", "Its runs, timed or not, include those on the perfect crystal, and the semilocal search for the defect's structures."]}}